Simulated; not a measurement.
{"formula": "RbEuPS4", "space_group": "P2_1/m", "property": "electric field gradients and quadrupole couplings", "method": {"name": "r²SCAN+rVV10", "program": "dft", "known_error": "In our tests on 74 crystals, none a known magnet or with a U, 83 quadrupole couplings lay typically 10% from the measured ones, but small ones can be far off, and in four salts with nearly degenerate d orbitals Fe's Mössbauer splittings were mostly 1.6 to 3 times too large."}, "notes": ["The gradients are for atoms at rest. Vzz is the tensor's principal value of largest size. A coupling is the size of eQVzz/h, for the isotope's tabulated quadrupole moment Q (Stone, IAEA, INDC(NDS)-0833, 2021). A site's number counts its element's sites in the structure's order.", "Spin–orbit coupling is left out, which can move the gradients at and beside Eu. In our tests it moved some heavy elements' by next to nothing, and Bi's in Bi₂Se₃ by over half.", "We haven't compared a gradient at Eu with measurement, so the known error doesn't cover it.", "The gradients are those of the magnetic state, whose order, uneven filling of the orbitals or slight distortion can give a site a gradient or an asymmetry that the structure's symmetry forbids. Where it makes a site's atoms differ, the largest is given. An NQR line leaves out the hyperfine field of that order, which would split it.", "The remaining notes are on the crystal's structure and ground state.", "r²SCAN can make the volume of a compound of divalent Eu 5% too small.", "r²SCAN puts europium's filled 4f states too high, so the real gap may be much wider than r²SCAN's.", "r²SCAN+rVV10 can choose the wrong magnetic order, or give one to a crystal that really has none."], "caution": "Some of these results are doubtful; see the notes after them.", "values": {"sites": {"Rb": {"Vzz_1e21_V_per_m2": 2.76, "asymmetry": 0.92, "Vzz_axis": "at 57° to its shortest bond (to S)", "isotope": "87Rb", "quadrupole_coupling_size_MHz": 8.92, "highest_NQR_line_MHz": 5.04}, "Eu": {"Vzz_1e21_V_per_m2": -9.02, "asymmetry": 0.41, "isotope": "151Eu", "quadrupole_coupling_size_MHz": 197, "highest_NQR_line_MHz": 57.3}, "P": {"Vzz_1e21_V_per_m2": 0.84, "asymmetry": 0.37}, "S1": {"Vzz_1e21_V_per_m2": 17.3, "asymmetry": 0.06, "isotope": "33S", "quadrupole_coupling_size_MHz": 29.0, "highest_NQR_line_MHz": 14.5}, "S2": {"Vzz_1e21_V_per_m2": 18.3, "asymmetry": 0.07, "isotope": "33S", "quadrupole_coupling_size_MHz": 30.7, "highest_NQR_line_MHz": 15.4}, "S3": {"Vzz_1e21_V_per_m2": 17.7, "asymmetry": 0.05, "isotope": "33S", "quadrupole_coupling_size_MHz": 29.7, "highest_NQR_line_MHz": 14.8}}}, "structure": {"cell": {"a": 6.363, "b": 6.645, "c": 9.046, "beta": 108.97}, "sites": [["Rb", "2e", 0.1976, 0.25, 0.4211], ["Eu", "2e", 0.281, 0.25, 0.9618], ["P", "2e", 0.6898, 0.25, 0.805], ["S", "2e", 0.8612, 0.25, 0.041], ["S", "2e", 0.8964, 0.25, 0.6746], ["S", "4f", 0.5127, 0.5026, 0.2398]], "relaxed_in": "r²SCAN+rVV10", "starting_structure": "a calculated one from the Open Quantum Materials Database"}, "ground_state": {"method": "r²SCAN+rVV10", "program": "dft", "energy_above_hull_meV_per_atom": 0, "magnetic_order": "ferromagnetic", "kind_of_order_is_decided_in_this_method": false}, "notes_on_the_results": {"notes": ["Where the asymmetry is near 1, Vzz's sign and axis say little.", "The remaining notes are on the crystal's structure and ground state.", "The magnetic order is undecided, since the lowest states are too close to rank with confidence."]}, "run_times": {"this_property": ["r²SCAN+rVV10 single point with electric field gradients (14 atoms, 120 k-points, spin-polarised): 48 s on 16 vCPUs (Intel Xeon)."]}}